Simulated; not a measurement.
{"formula": "ZnV3O8", "space_group": "P1", "property": "surface energy and band edges", "of": {"face": "(1 0 0)", "terminations": ["O, with O at 0.89 Å, O at 1.31 Å and V at 1.47 Å beneath it as cut", "O, with Zn at 0.25 Å beneath it as cut"]}, "method": {"name": "r²SCAN on a slab", "program": "dft"}, "notes": ["The cut breaks 7.7 V–O (1.92 to 2.09 Å) and 5.2 Zn–O (2.02 to 2.28 Å) bonds per nm², for the two new faces together.", "The slab's two sides differ, so its energy and stress are their means, and any pair of numbers is in the order of the terminations.", "The slab is bare and stoichiometric. A learned potential (PET-OMat) chose its cut.", "The remaining notes are on the crystal's structure and ground state.", "r²SCAN can choose the wrong magnetic order, or give one to a crystal that really has none."], "caution": "Some of these results are doubtful; see the notes after them.", "values": {"mean_surface_energy_J_per_m2": null, "ionisation_energy_eV": null, "electron_affinity_eV": null}, "structure": {"cell": {"a": 3.725, "b": 6.29, "c": 6.398, "alpha": 105.32, "beta": 90.19, "gamma": 107.17}, "sites": [["Zn", "1a", 0, 0, 0], ["V", "1a", 0.609, 0.2014, 0.4161], ["V", "1a", 0.6525, 0.4091, 0.9942], ["V", "1a", 0.9133, 0.8032, 0.4227], ["O", "1a", 0.0692, 0.1219, 0.3717], ["O", "1a", 0.1947, 0.3777, 0.9921], ["O", "1a", 0.4457, 0.8724, 0.3899], ["O", "1a", 0.5641, 0.1181, 0.0698], ["O", "1a", 0.6665, 0.319, 0.6932], ["O", "1a", 0.7511, 0.4956, 0.3441], ["O", "1a", 0.8537, 0.7007, 0.065], ["O", "1a", 0.9439, 0.8632, 0.685]], "relaxed_in": "r²SCAN", "starting_structure": "a calculated one from the Alexandria database", "slab": {"atoms": 72, "thickness_A": 21.3, "surface_cell": {"a": 6.4, "b": 6.29, "gamma": 74.7}}}, "ground_state": {"method": "r²SCAN", "program": "dft", "energy_above_hull_meV_per_atom": 57, "magnetic_order": "ferromagnetic"}, "notes_on_the_results": {"notes": ["As cut, the slab has an electric field inside, from a polar cut or from charge that passes between its sides, and it wasn't relaxed. Another termination of this face needn't have one. Such a field tilts a slab's levels, and makes its energy depend on its thickness. So its figures are unreliable, and none is given as a value.", "In r²SCAN+U (U = 1 eV on V) the crystal has a gap of 0.50 eV. Here it's relaxed and cut without the U, which our slabs keep only for closed shells, or for magnets with a clear gap. The slab's d or f electrons may still have settled in other orbitals than the crystal's, which isn't checked directly.", "The remaining notes are on the crystal's structure and ground state.", "The crystal's relaxation began in space group Cm with 12 atoms in the primitive cell, and didn't keep that symmetry.", "Another structure of this formula, a measured one (COD 1525827) in space group Iba2, lies 52 meV per atom below the crystal.", "Without a U, the gap in r²SCAN of a compound with moments on an open d shell can be several times too narrow."], "on_the_method": {"known_error": "None applies, since it gives no value."}}, "run_times": {"this_property": ["The learned potential PET-OMat, first guess at the structure, which DFT may not use (24 atoms): 8 s on 4 vCPUs (AMD EPYC).", "The learned potential PET-OMat, screening and relaxations of candidate slabs, 6 runs: from 83 s (at most 96 atoms, 1 face) to 7.1 min (at most 96 atoms, 12 faces) on 16 vCPUs, summing to 24 min.", "r²SCAN single point, 25 runs (spin-polarised): from 33 s (24 atoms, 120 k-points) to 33 min (120 atoms, 45 k-points, cell with vacuum) on 16 vCPUs (Intel Xeon), summing to 2.6 h.", "r²SCAN single point, 5 runs (spin-polarised, cell with vacuum): from 13 min (120 atoms, 45 k-points) to 24 min (144 atoms, 45 k-points) on 32 vCPUs, summing to 86 min.", "r²SCAN relaxation in a fixed cell, 7 runs (spin-polarised, cell with vacuum): from 3.6 min (72 atoms, 25 k-points, 6 steps) to 58 min (120 atoms, 25 k-points, 14 steps) on 16 vCPUs, summing to 2.5 h.", "r²SCAN single point with band energies (120 atoms, 45 k-points, bands at 17 k-points, spin-polarised, cell with vacuum): 20 min on 32 vCPUs (Intel Xeon).", "r²SCAN single point with band energies (12 atoms, 72 k-points, bands at 1 k-point, spin-polarised): 22 s on 4 vCPUs (Intel Xeon).", "r²SCAN single point with band energies (12 atoms, 128 k-points, bands at 1 k-point, spin-polarised): 16 s on 16 vCPUs (Intel Xeon).", "HSE06 single point with band energies (12 atoms, 72 k-points, bands at 5 k-points, spin-polarised): 87 s on 16 vCPUs (Intel Xeon).", "HSE06 single point, 2 runs (72 atoms, spin-polarised, cell with vacuum): 22 min (9 k-points) and 33 min (8 k-points) on 16 vCPUs (Intel Xeon).", "Together these used 160 vCPU-hours.", "These runs were for 7 cuts of its faces together."]}}